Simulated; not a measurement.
{"material": "amorphous Zn₇₅Sn₁₆Zr₉ oxide", "family": "amorphous oxide semiconductors", "design": {"base": "Zn", "second": "Sn", "second_percent": 16, "third": "Zr", "third_percent": 9, "fourth": null, "fourth_percent": 0}, "nominal_atomic_percent": {"O": 55.56, "Sn": 7.11, "Zn": 33.33, "Zr": 4.0}, "method": "One cell of this glass, which learned potentials quenched from the melt and DFT then relaxed. One cell's values scatter about the glass's. Springs kept the hot anions from pairing. So fast a quench leaves more disorder than a real glass has, and the composition may really crystallise or unmix. VASP then calculated the cells in r²SCAN+rVV10 at one k-point, without spin. A cell counts as relaxed if no force is over 0.15 eV/Å. A learned potential proposes how the ions follow a strain or a field, and directions in which it slides are pinned. That can leave one cell's modulus a fifth too high. The moduli are Voigt's averages, an upper bound. Neighbours are counted within 1.32 times the cation's usual distance to its three nearest anions, and their means are over the cations. The mean bond length averages each kind of bond's median. The formation energy is from the elements' crystals and molecules, whose runs had their own cutoff and k-meshes, with no correction. The electrons' responses are plain r²SCAN's. The spectrum is of independent electrons on a finer mesh, with the empty bands raised by HSE06's shift. Tauc's line is fitted where α is 30,000 to 200,000 per cm, and no gap is given where it ends well below the cells' lowest transitions. The index is at 633 nm, from ε∞ in a finite field, with that spectrum's dispersion.", "check_against_measurements": {"summary": "Against measurements on dense films and bulk glasses of oxides and oxynitrides, this method's mean error, and its root-mean-square error in a change, were: density 1% low and 5% (45 cases); Young's modulus 18% low and 21% (29 cases); index 1% high and 3% (34 cases); dielectric constant κ 3% low and 37% (76 cases); Tauc gap 13% low and 23% (31 cases, and 1 with no value). Over amorphous materials of all sorts, they were 1% high and 2% for 50 bond lengths, and 1% high and 13% for 53 coordination numbers. No formation energy or thermal conductivity was compared.", "properties": {"density": {"bar": "met", "least_change_taken_as_resolved": "12%"}, "Young's modulus": {"bar": "missed, with an error in a change of 21% (23% among films), against a bar of 11% and 64% for predicting no change", "least_change_taken_as_resolved": "26%"}, "refractive index": {"bar": "missed, with an error in a change of 4.1% among films, against a bar of 3.5% and 19% for predicting no change", "least_change_taken_as_resolved": "7%"}, "dielectric constant κ": {"bar": "missed, with an error in a change of 37% (45% among films), against a bar of 15% and 90% for predicting no change", "least_change_taken_as_resolved": "57%"}, "mean bond length": {"bar": "missed, with an error in a change of 2.7% among films, against a bar of 2% and 22% for predicting no change", "least_change_taken_as_resolved": "4%"}, "mean coordination number": {"bar": "missed, with an error in a change of 13% (15% among films), against a bar of 10% and 69% for predicting no change", "least_change_taken_as_resolved": "17%"}}}, "atoms_in_the_cell": {"O": 55, "Sn": 7, "Zn": 33, "Zr": 4}, "density_g_per_cm3": 5.71, "youngs_modulus_gpa": 101.003, "mean_coordination": 4.591, "mean_bond_length_angstrom": 2.013, "formation_energy_ev_per_atom": -1.831, "bulk_modulus_gpa": 99.769, "shear_modulus_gpa": 37.935, "failures": [], "structure_from_the_learned_potential": {"cubic_cell_side_angstrom": 10.739, "positions_angstrom": {"O": [[0.669, 1.697, 8.002], [4.46, 5.381, 7.08], [5.986, 2.876, 0.738], [3.905, 2.332, 6.169], [8.715, 3.29, 8.288], [0.686, 7.131, 3.113], [3.75, 0.549, 8.162], [8.499, 4.626, 0.374], [6.273, 10.542, 5.692], [0.342, 1.338, 5.058], [0.307, 4.502, 9.421], [6.136, 7.423, 0.315], [7.179, 5.135, 5.49], [1.202, 4.501, 1.187], [3.603, 3.139, 1.407], [3.303, 6.537, 2.193], [0.992, 9.134, 5.767], [2.381, 9.521, 2.483], [3.217, 8.613, 0.051], [9.811, 3.683, 5.915], [0.143, 7.389, 0.542], [6.396, 10.366, 8.428], [9.864, 7.132, 6.062], [10.598, 10.376, 2.85], [3.374, 10.227, 5.187], [3.355, 3.301, 9.284], [8.248, 1.53, 0.204], [6.038, 5.227, 2.559], [6.406, 4.997, 9.634], [8.015, 7.113, 2.484], [2.595, 6.42, 5.063], [9.444, 7.737, 9.007], [5.867, 2.207, 8.996], [6.536, 2.455, 6.133], [2.417, 1.045, 0.063], [5.237, 8.794, 2.732], [1.197, 6.909, 7.987], [10.514, 10.69, 0.234], [3.311, 5.993, 9.829], [7.941, 9.219, 0.052], [7.684, 10.371, 2.616], [5.45, 1.674, 3.452], [9.485, 4.735, 3.123], [1.252, 9.581, 8.448], [10.589, 2.313, 2.003], [4.278, 4.285, 4.224], [3.952, 8.443, 7.92], [1.33, 3.847, 3.856], [2.381, 1.296, 3.306], [7.03, 7.653, 7.529], [9.279, 10.0, 7.171], [8.559, 1.925, 3.569], [5.361, 7.516, 5.119], [1.758, 4.008, 6.934], [5.13, 0.014, 0.175]], "Sn": [[10.218, 2.998, 4.04], [10.594, 8.449, 7.432], [10.677, 3.575, 7.739], [5.522, 1.133, 7.274], [7.002, 8.685, 1.79], [9.217, 0.776, 1.85], [5.219, 3.387, 2.52]], "Zn": [[0.767, 7.257, 4.979], [7.978, 3.604, 6.491], [1.389, 0.077, 1.388], [7.748, 5.392, 3.629], [2.502, 5.831, 6.991], [2.758, 9.749, 7.008], [10.676, 6.331, 9.626], [1.779, 7.917, 1.553], [6.901, 5.661, 0.772], [5.042, 9.356, 4.65], [4.043, 9.765, 1.493], [4.526, 9.71, 9.311], [5.17, 7.228, 7.046], [9.911, 8.943, 10.563], [2.133, 4.512, 10.277], [10.07, 4.088, 1.205], [10.373, 0.658, 6.642], [4.66, 4.839, 8.954], [1.846, 2.747, 2.099], [9.838, 6.799, 2.175], [1.041, 0.465, 9.51], [2.585, 3.552, 5.207], [8.095, 6.584, 6.314], [5.329, 4.026, 5.952], [7.426, 9.523, 6.981], [1.608, 5.465, 2.793], [7.407, 7.768, 9.433], [7.066, 0.195, 10.193], [2.504, 7.782, 9.161], [4.247, 6.937, 0.484], [7.076, 0.923, 4.237], [3.914, 1.246, 4.489], [2.669, 2.279, 7.752]], "Zr": [[4.281, 1.955, 10.526], [4.263, 6.358, 3.947], [1.376, 10.462, 4.146], [7.478, 3.272, 9.968]]}}, "structure_relaxed_by_dft": {"cubic_cell_side_angstrom": 10.718, "positions_angstrom": {"O": [[0.67, 1.69, 7.961], [4.461, 5.354, 7.059], [5.976, 2.931, 0.725], [3.913, 2.318, 6.16], [8.71, 3.272, 8.262], [0.683, 7.128, 3.126], [3.728, 0.536, 8.153], [8.505, 4.658, 0.328], [6.265, 10.506, 5.696], [0.343, 1.339, 5.04], [0.31, 4.455, 9.42], [6.12, 7.404, 0.324], [7.154, 5.109, 5.476], [1.203, 4.522, 1.193], [3.6, 3.133, 1.411], [3.286, 6.541, 2.178], [0.994, 9.122, 5.784], [2.372, 9.506, 2.474], [3.245, 8.63, 0.028], [9.802, 3.711, 5.888], [0.152, 7.367, 0.536], [6.36, 10.345, 8.433], [9.837, 7.112, 6.046], [10.567, 10.352, 2.842], [3.364, 10.203, 5.17], [3.357, 3.302, 9.26], [8.218, 1.545, 0.209], [6.012, 5.241, 2.57], [6.422, 5.03, 9.584], [8.004, 7.098, 2.48], [2.628, 6.401, 5.035], [9.405, 7.689, 8.993], [5.852, 2.225, 8.965], [6.54, 2.424, 6.113], [2.386, 1.086, 0.061], [5.217, 8.737, 2.737], [1.175, 6.875, 7.974], [10.473, 10.674, 0.227], [3.304, 5.997, 9.789], [7.923, 9.194, 0.056], [7.662, 10.353, 2.619], [5.456, 1.662, 3.438], [9.459, 4.731, 3.092], [1.234, 9.54, 8.471], [10.563, 2.316, 1.988], [4.278, 4.275, 4.211], [3.928, 8.415, 7.894], [1.336, 3.832, 3.847], [2.37, 1.28, 3.281], [7.009, 7.617, 7.528], [9.25, 9.968, 7.177], [8.543, 1.929, 3.569], [5.394, 7.494, 5.105], [1.767, 4.007, 6.921], [5.124, 0.044, 0.203]], "Sn": [[10.203, 3.005, 4.024], [10.563, 8.416, 7.431], [10.665, 3.573, 7.71], [5.497, 1.125, 7.256], [6.985, 8.667, 1.793], [9.192, 0.778, 1.849], [5.216, 3.381, 2.526]], "Zn": [[0.787, 7.231, 4.991], [7.974, 3.577, 6.468], [1.377, 0.075, 1.37], [7.736, 5.392, 3.628], [2.517, 5.836, 6.99], [2.737, 9.724, 6.995], [10.607, 6.271, 9.63], [1.769, 7.898, 1.563], [6.891, 5.644, 0.787], [5.033, 9.331, 4.654], [4.04, 9.764, 1.512], [4.498, 9.68, 9.314], [5.154, 7.203, 7.032], [9.886, 8.915, 10.535], [2.137, 4.517, 10.264], [10.059, 4.075, 1.164], [10.337, 0.641, 6.613], [4.662, 4.823, 8.931], [1.837, 2.742, 2.075], [9.829, 6.757, 2.173], [1.01, 0.483, 9.483], [2.603, 3.589, 5.2], [8.067, 6.559, 6.303], [5.335, 4.007, 5.936], [7.4, 9.486, 7.003], [1.622, 5.462, 2.82], [7.375, 7.698, 9.43], [7.06, 0.187, 10.178], [2.466, 7.781, 9.15], [4.235, 6.926, 0.473], [7.072, 0.925, 4.261], [3.9, 1.247, 4.465], [2.665, 2.27, 7.73]], "Zr": [[4.27, 1.961, 10.51], [4.31, 6.359, 3.897], [1.368, 10.435, 4.141], [7.468, 3.277, 9.93]]}}, "run_times": ["melt and quench on the learned potential PET-MAD-S 1.6 (with VASP's single points, to correct its pressure), 6 runs (99 atoms): 2,848 to 5,097 s each on 16 vCPUs (AMD EPYC, Intel Xeon).", "r²SCAN+rVV10 relaxation in VASP, 6 runs (99 atoms): 825 to 14,123 s each on 16 vCPUs (AMD EPYC, Intel Xeon).", "r²SCAN response to a field in VASP, 4 runs (99 atoms): 2,365 to 3,103 s each on 16 vCPUs (AMD EPYC).", "r²SCAN+rVV10 force constants in VASP, 4 runs (99 atoms): 1,864 to 2,787 s each on 16 vCPUs (AMD EPYC, Intel Xeon).", "r²SCAN+rVV10 elastic constants in VASP, 6 runs (99 atoms): 2,603 to 11,343 s each on 16 vCPUs (AMD EPYC).", "HSE06 levels in VASP, 4 runs (99 atoms): 302 to 482 s each on 16 vCPUs (AMD EPYC).", "r²SCAN optical spectrum in VASP, 4 runs (99 atoms): 1,267 to 2,583 s each on 16 vCPUs (AMD EPYC)."]}